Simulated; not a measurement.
{"material": "amorphous SiO₂/largely crystalline HfO₂ with an oxide layer of 75% Lu and 25% Al", "family": "dipole layers between amorphous silica and largely crystalline hafnia", "design": {"dopant": "Al", "codopant": "Lu", "share": 75}, "added_cations_1e14_per_cm2": {"Al": 1.81, "Lu": 5.44}, "method": "Learned potentials made this structure. NEP89 quenched the two films, and PET-MAD relaxed them, and then, with every mass set to 25 u, melted the middle of the stack at 5000 K, held it at 3200 K for 4.5 ps, cooled it to 1400 K in 9 ps and then to 100 K, and relaxed it. r²SCAN at 500 eV (PAW, Γ point, dipole correction) then relaxed it for up to 12 steps, towards 0.12 eV/Å. Atoms tagged 0 stayed where the potentials put them, and those tagged 2 moved as one body. The undoped stacks' and crystalline oxides' values were calculated beforehand in the DFT code, with the same PAW files. A threshold shift is the vacuum step of a blank, which is the same stack with a layer of HfO₂, less this stack's.", "check_against_measurements": "This method missed its check: for six elements, differences between mean shifts were 0.32 V off, where 0.25 was allowed and predicting no change gives 0.44. That supports a large change's direction, and not its size. The other quantities are unchecked. Measured with Al alone, in other stacks: +40 mV for each 10¹⁴/cm² (Suarez-Segovia et al., IEEE Electron Device Letters), and +0.12 V for 0.56 nm of its oxide (Zheng et al., IEEE Transactions on Electron Devices, 2022). No measured shift was compared for Lu.", "limits": "There is no silicon channel, gate metal or fixed charge, and the layer was put at the interface by hand. The potentials have no explicit long-range electrostatics. PET-MAD's energies favour large dipoles more than r²SCAN's do, so it probably exaggerates differences between layers. The slab's free faces can set its gap. The melt's height is fixed by an assumed volume for each oxide, which the added thickness mostly repeats.", "note": "This is one small glass. Its step scatters from glass to glass by 0.6 to 1.2 V, depending on the layer, so only the mean of many is a prediction. A state's shares are as the DFT code divides it among the atoms, and another division would give other shares.", "zero_of_the_shifts": "The blank only adds HfO₂ to HfO₂, which should shift nothing, yet its vacuum step lies 0.26 ± 0.05 V from that of the stack with no layer, for an unknown cause. So the zero of these shifts is unsure by about that much, and those from the blank were mostly more negative than the measured ones. This layer's mean shift is negative from the blank and positive from the stack with no layer, so the calculation doesn't show which way it moves a threshold.", "threshold_shift_of_all_cells_V": {"mean": -0.116, "standard_error": 0.075, "cells": 128, "mean_from_the_stack_with_no_layer": 0.149}, "r2SCAN": {"vacuum_step_hafnia_less_silica_eV": -1.11, "slab_gap_eV": 4.064, "highest_filled_state_shares": {"Si": 0.03, "O": 0.91, "Hf": 0.0, "Lu": 0.06, "Al": 0.01}, "lowest_empty_state_shares": {"Si": 0.0, "O": 0.4, "Hf": 0.6, "Lu": 0.0, "Al": 0.0}, "threshold_shift_V": -0.722, "largest_force_left_eV_per_angstrom": 0.305, "dopants": {"Al": {"effective_coordination_number": 4.13, "oxygen_bond_angstrom": 1.784, "share_of_its_oxygens_on_Si": 0.44, "share_of_its_oxygens_on_Hf": 0.44}, "Lu": {"effective_coordination_number": 4.85, "oxygen_bond_angstrom": 2.189, "share_of_its_oxygens_on_Si": 0.61, "share_of_its_oxygens_on_Hf": 0.39}}, "Si_O_Si_bridges": 40, "oxygens_on_one_Si": 16, "O_O_bonds": 0}, "structure_from_the_learned_potentials": {"cell_angstrom": [10.5, 10.5, 29.0], "elements": "Si O O O O Si O Si O O O O O O O O Si O O O O Si Si O Si Si Si Si O O O O O O O O O Si O O O Si Si O O O Si O Si Si Si Si O O Si O O O O O O O Si Si O O Si Si O Si O O Hf O O O Hf O O Hf O Hf Hf Hf O O O Hf Hf Hf O O O O O O O O O O O Hf O Hf Hf O O O Hf Hf O Hf O Hf O O O O O Hf Hf O O O O O Hf O O O O Hf Hf O Hf O O O O O O O Hf Hf Lu O Lu O O Lu O Lu O Al O O Lu Al O O O O O Lu", "tags": "11111001100110100000000001110111011111111100100110011011011010110000000121211111112121121212121212212222112111111121222221222111221221112222122211111111111111111111", "positions_angstrom": [[0.875, 9.274, 11.394], [6.675, 4.63, 11.684], [10.246, 10.155, 12.247], [2.13, 9.085, 12.345], [3.912, 0.295, 10.185], [8.188, 0.898, 6.816], [1.486, 5.811, 5.167], [3.883, 1.707, 11.099], [0.147, 7.812, 11.162], [5.612, 6.841, 7.163], [10.018, 4.666, 8.426], [8.232, 3.531, 9.802], [4.512, 4.111, 13.198], [2.063, 1.444, 7.787], [7.576, 10.392, 12.71], [3.98, 1.221, 5.838], [5.26, 0.381, 6.409], [0.76, 6.857, 7.482], [5.217, 0.581, 8.009], [10.128, 4.132, 5.92], [8.543, 2.496, 7.142], [6.962, 6.324, 7.962], [1.515, 7.2, 6.076], [6.756, 0.891, 6.004], [4.861, 9.972, 9.118], [9.5, 6.833, 11.804], [9.464, 2.579, 10.297], [6.618, 3.07, 15.16], [9.312, 0.175, 5.842], [5.461, 1.918, 11.382], [8.729, 6.023, 10.615], [10.335, 3.404, 11.356], [3.102, 7.544, 6.29], [8.582, 9.314, 10.454], [3.094, 1.541, 12.578], [3.174, 3.001, 10.347], [6.202, 9.365, 9.823], [0.464, 4.272, 12.587], [1.202, 10.206, 10.053], [10.411, 1.822, 9.193], [6.554, 5.53, 9.288], [5.209, 5.149, 12.242], [1.259, 4.335, 5.88], [4.125, 8.691, 8.424], [1.794, 5.404, 9.695], [7.865, 5.227, 7.096], [2.407, 1.551, 6.156], [0.702, 8.245, 17.231], [9.677, 8.136, 16.657], [0.943, 5.465, 8.303], [9.067, 4.085, 7.175], [7.693, 9.17, 9.112], [0.874, 0.901, 17.762], [0.387, 9.993, 7.706], [8.8, 10.44, 11.626], [2.472, 2.515, 15.987], [1.448, 0.438, 5.461], [7.407, 2.256, 16.38], [4.194, 5.406, 10.941], [7.754, 7.709, 8.395], [8.636, 1.413, 11.045], [8.077, 10.421, 8.161], [7.57, 4.9, 10.39], [2.818, 4.588, 10.696], [0.643, 8.482, 5.523], [5.111, 9.277, 6.084], [0.287, 9.986, 6.083], [4.492, 8.036, 6.968], [2.027, 2.975, 5.423], [0.948, 0.635, 8.707], [1.867, 4.512, 7.383], [2.021, 4.581, 12.12], [8.487, 9.683, 22.295], [5.998, 6.091, 19.961], [4.606, 9.676, 23.781], [6.215, 7.888, 18.27], [10.202, 0.904, 19.573], [8.767, 9.582, 20.158], [1.179, 4.484, 17.968], [2.493, 6.022, 18.198], [6.2, 10.101, 16.94], [4.774, 8.005, 19.754], [0.653, 0.922, 23.392], [2.15, 9.766, 17.61], [7.372, 0.934, 22.012], [8.779, 2.788, 20.122], [6.398, 1.738, 14.194], [5.904, 0.929, 23.405], [7.382, 6.132, 18.509], [3.244, 6.167, 22.301], [6.008, 9.869, 19.747], [1.798, 9.669, 23.819], [6.245, 4.419, 18.109], [4.607, 6.171, 23.782], [3.503, 6.114, 20.002], [1.799, 6.166, 23.819], [8.764, 6.207, 20.146], [7.052, 6.183, 23.833], [1.802, 2.668, 23.818], [3.772, 6.238, 16.548], [4.657, 4.426, 21.817], [0.655, 7.92, 23.396], [4.653, 0.924, 21.82], [0.654, 4.419, 23.395], [2.162, 2.586, 17.86], [5.045, 10.078, 13.011], [4.61, 2.678, 23.774], [5.573, 6.548, 12.992], [7.644, 2.789, 18.351], [10.191, 7.982, 19.767], [0.718, 3.5, 13.931], [4.603, 0.882, 19.757], [3.732, 4.279, 18.076], [10.244, 4.458, 19.586], [9.9, 0.934, 21.808], [3.535, 2.689, 20.193], [9.904, 7.928, 21.812], [4.657, 7.919, 21.823], [9.857, 9.683, 23.766], [5.903, 4.429, 23.407], [8.49, 6.182, 22.3], [6.399, 6.212, 16.41], [7.375, 7.931, 22.015], [7.053, 2.68, 23.827], [7.049, 9.68, 23.824], [3.557, 9.647, 20.28], [4.906, 4.259, 19.743], [0.821, 9.621, 19.568], [2.126, 0.919, 22.004], [9.858, 6.177, 23.774], [8.522, 0.914, 18.375], [8.488, 2.683, 22.296], [3.243, 9.67, 22.302], [0.75, 2.642, 19.626], [7.491, 9.619, 18.42], [8.819, 7.84, 18.138], [9.901, 4.431, 21.811], [2.13, 7.918, 22.011], [7.374, 4.436, 22.016], [2.126, 4.419, 22.006], [0.834, 6.362, 19.545], [9.86, 2.679, 23.768], [5.906, 7.926, 23.41], [3.242, 2.671, 22.297], [2.829, 3.241, 14.064], [8.785, 4.512, 18.17], [7.68, 6.293, 14.63], [6.009, 2.402, 19.509], [8.361, 7.514, 12.738], [5.044, 8.125, 16.366], [10.17, 5.68, 12.742], [6.365, 8.416, 12.646], [3.394, 8.14, 18.23], [6.083, 0.987, 12.672], [3.426, 0.86, 18.149], [9.356, 6.926, 15.706], [3.104, 10.188, 13.724], [5.045, 4.965, 16.723], [6.544, 8.502, 14.747], [7.509, 4.23, 14.545], [3.1, 9.526, 15.815], [5.173, 3.578, 15.702], [8.964, 9.56, 16.341], [7.376, 10.489, 15.313]]}, "structure_after_r2SCAN": {"cell_angstrom": [10.5, 10.5, 29.0], "elements": "Si O O O O Si O Si O O O O O O O O Si O O O O Si Si O Si Si Si Si O O O O O O O O O Si O O O Si Si O O O Si O Si Si Si Si O O Si O O O O O O O Si Si O O Si Si O Si O O Hf O O O Hf O O Hf O Hf Hf Hf O O O Hf Hf Hf O O O O O O O O O O O Hf O Hf Hf O O O Hf Hf O Hf O Hf O O O O O Hf Hf O O O O O Hf O O O O Hf Hf O Hf O O O O O O O Hf Hf Lu O Lu O O Lu O Lu O Al O O Lu Al O O O O O Lu", "tags": "11111001100110100000000001110111011111111100100110011011011010110000000121211111112121121212121212212222112111111121222221222111221221112222122211111111111111111111", "positions_angstrom": [[1.038, 9.366, 11.484], [6.762, 4.872, 11.744], [10.284, 10.169, 12.224], [2.226, 9.337, 12.535], [3.946, 0.257, 10.205], [8.188, 0.898, 6.816], [1.486, 5.811, 5.167], [3.965, 1.672, 11.089], [0.38, 7.846, 11.218], [5.612, 6.841, 7.163], [10.018, 4.666, 8.426], [8.251, 3.548, 9.878], [4.607, 4.133, 13.167], [2.063, 1.444, 7.787], [7.637, 10.18, 12.496], [3.98, 1.221, 5.838], [5.26, 0.381, 6.409], [0.76, 6.857, 7.482], [5.217, 0.581, 8.009], [10.128, 4.132, 5.92], [8.543, 2.496, 7.142], [6.962, 6.324, 7.962], [1.515, 7.2, 6.076], [6.756, 0.891, 6.004], [4.861, 9.972, 9.118], [9.672, 6.849, 11.682], [9.462, 2.545, 10.316], [7.458, 2.881, 14.888], [9.312, 0.175, 5.842], [5.546, 1.858, 11.385], [8.906, 6.03, 10.497], [10.327, 3.288, 11.443], [3.102, 7.544, 6.29], [8.744, 9.225, 10.319], [3.185, 1.548, 12.536], [3.239, 2.931, 10.281], [6.237, 9.381, 9.8], [0.502, 4.209, 12.6], [1.267, 10.238, 10.066], [10.422, 1.836, 9.185], [6.608, 5.544, 9.307], [5.186, 5.228, 12.184], [1.259, 4.335, 5.88], [4.125, 8.691, 8.424], [1.791, 5.362, 9.689], [7.865, 5.227, 7.096], [2.407, 1.551, 6.156], [1.311, 8.068, 17.189], [10.36, 7.926, 16.454], [0.943, 5.465, 8.303], [9.067, 4.085, 7.175], [7.713, 9.161, 9.088], [1.594, 0.47, 17.554], [0.387, 9.993, 7.706], [8.879, 10.348, 11.49], [3.002, 1.758, 15.499], [1.448, 0.438, 5.461], [8.268, 2.023, 16.072], [4.219, 5.313, 10.831], [7.754, 7.709, 8.395], [8.617, 1.324, 10.944], [8.077, 10.421, 8.161], [7.656, 4.969, 10.409], [2.844, 4.502, 10.626], [0.643, 8.482, 5.523], [5.111, 9.277, 6.084], [0.287, 9.986, 6.083], [4.492, 8.036, 6.968], [2.027, 2.975, 5.423], [0.948, 0.635, 8.707], [1.867, 4.512, 7.383], [2.049, 4.466, 12.052], [9.314, 9.305, 22.006], [6.777, 5.774, 19.679], [5.433, 9.298, 23.492], [6.927, 7.58, 17.951], [10.941, 0.561, 19.337], [9.55, 9.206, 19.861], [1.938, 4.067, 17.573], [3.295, 5.561, 17.959], [6.858, 10.019, 16.888], [5.591, 7.625, 19.491], [1.479, 0.544, 23.103], [2.952, 9.379, 17.753], [8.199, 0.556, 21.723], [9.612, 2.431, 19.834], [7.175, 1.603, 13.916], [6.731, 0.551, 23.116], [8.125, 5.791, 18.216], [4.071, 5.789, 22.012], [6.784, 9.446, 19.603], [2.624, 9.291, 23.53], [7.009, 4.067, 17.861], [5.433, 5.793, 23.494], [4.29, 5.617, 19.757], [2.626, 5.788, 23.531], [9.568, 5.857, 19.857], [7.879, 5.805, 23.544], [2.628, 2.29, 23.53], [4.509, 5.839, 16.284], [5.483, 4.048, 21.528], [1.482, 7.542, 23.107], [5.48, 0.546, 21.531], [1.48, 4.041, 23.106], [2.817, 2.135, 17.462], [5.224, 10.135, 13.244], [5.436, 2.3, 23.485], [5.257, 6.687, 12.865], [8.431, 2.444, 18.058], [10.947, 7.602, 19.441], [0.819, 3.54, 13.993], [5.444, 0.536, 19.459], [4.49, 3.828, 17.772], [11.03, 4.094, 19.276], [10.726, 0.556, 21.519], [4.387, 2.307, 19.957], [10.731, 7.55, 21.523], [5.484, 7.541, 21.534], [10.684, 9.305, 23.477], [6.73, 4.051, 23.118], [9.317, 5.804, 22.012], [7.172, 5.871, 16.178], [8.202, 7.553, 21.726], [7.879, 2.302, 23.538], [7.876, 9.302, 23.536], [4.284, 9.311, 19.893], [5.666, 3.874, 19.464], [1.598, 9.277, 19.492], [2.953, 0.541, 21.715], [10.685, 5.799, 23.485], [9.275, 0.578, 18.142], [9.315, 2.305, 22.008], [4.069, 9.292, 22.013], [1.565, 2.286, 19.29], [8.203, 9.293, 18.174], [9.49, 7.48, 17.862], [10.728, 4.053, 21.522], [2.957, 7.54, 21.722], [8.201, 4.058, 21.728], [2.953, 4.041, 21.717], [1.614, 5.963, 19.22], [10.687, 2.301, 23.479], [6.732, 7.548, 23.121], [4.069, 2.293, 22.008], [2.929, 3.183, 13.903], [9.557, 4.172, 17.892], [8.447, 6.119, 14.422], [6.831, 2.027, 19.235], [8.481, 7.461, 12.595], [5.556, 7.797, 16.151], [10.246, 5.661, 12.68], [6.425, 8.347, 12.68], [4.113, 7.609, 18.066], [6.283, 0.918, 12.617], [4.151, 0.606, 17.915], [10.16, 6.784, 15.391], [3.299, 10.347, 14.062], [5.827, 4.63, 16.457], [7.028, 8.306, 14.676], [8.306, 4.052, 14.235], [3.748, 9.146, 15.878], [6.001, 3.286, 15.435], [9.52, 9.282, 16.144], [7.912, 10.306, 15.131]]}, "run_times": ["melt and quench of 2 cells with the learned potential PET-MAD, 64 runs (164 atoms): 2,341 to 5,345 s each on 4 vCPUs (AMD EPYC, Intel Xeon).", "r²SCAN relaxation, 128 runs (164 atoms): 129 to 1,800 s each on 16 vCPUs (AMD EPYC, Intel Xeon).", "HSE06 single point, 4 runs (164 atoms): 453 to 1,175 s each on 16 vCPUs (AMD EPYC, Intel Xeon)."]}